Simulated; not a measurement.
{"formula": "Ce3Sn", "space_group": "Pm-3m", "property": "plasma frequency and Fermi velocity", "method": {"name": "r²SCAN", "program": "The DFT code and BoltzTraP2 26.3.1", "known_error": "In our tests on 28 metals, its plasma frequencies missed the measured ones by 13% in the median and were mostly too high, most of all in the magnets Fe and FeSn, at 1.7 and 2.6 times the measured."}, "notes": ["BoltzTraP2 interpolated the bands from 85 irreducible k-points. The sums over the Fermi surface are at 300 K, without spin–orbit coupling. The plasma frequency is Drude's, unscreened. All electrons are taken to have one mean free path λ, which isn't calculated. Correlations that make electrons heavier are left out.", "These are the figures of the magnetic order that is given, and can change much with that order.", "Where Ce's 4f states lie at the Fermi level, their correlation can make the real velocity and plasma frequency far lower.", "The remaining notes are on the crystal's structure and ground state.", "r²SCAN leaves the 4f electron of trivalent Ce at the Fermi level, which can make an insulator a metal. A partly filled 4f shell has several states in r²SCAN, and a calculation can end in one that is up to 0.1 eV per atom above the lowest.", "r²SCAN can give a metal moments that are too large, or that the real one lacks, and can choose the wrong order."], "structure": {"cell": {"a": 4.874}, "sites": [["Ce", "3c", 0, 0.5, 0.5], ["Sn", "1a", 0, 0, 0]], "relaxed_in": "r²SCAN", "starting_structure": "a measured one from the Crystallography Open Database"}, "values": {"plasma_frequency_eV": 2.62, "rms_fermi_velocity_1e5_m_per_s": 2.32, "resistivity_times_mean_free_path_1e-16_ohm_m2": 21.7, "spin_polarisation_of_current_percent": -73}, "ground_state": {"method": "r²SCAN", "program": "dft", "energy_above_hull_meV_per_atom": 0, "magnetic_order": "ferromagnetic"}, "notes_on_the_results": {"notes": ["The mean plasma frequency is 0.97 eV for the majority spin and 2.43 eV for the minority spin, which add in squares. In these sums the two spins have 0.98 and 0.43 states per eV and atom, with root-mean-square velocities of 1.03 and 3.93 × 10⁵ m/s. With one relaxation time, the current's spin polarisation is 73%, in favour of the minority spin."]}, "run_times": {"this_property": ["r²SCAN single point with band energies, 2 runs (4 atoms, 2,048 k-points, spin-polarised): 53 s (bands at 85 k-points) and 63 s (bands at 40 k-points) on 4 vCPUs (AMD EPYC).", "r²SCAN single point with band energies (4 atoms, 2,048 k-points, bands at 320 k-points, spin-polarised): 16 s on 16 vCPUs (AMD EPYC).", "BoltzTraP2, band interpolation and Boltzmann transport, 2 runs (4 atoms, 19 bands): 7 s (40 irreducible k-points) and 8 s (85 irreducible k-points) on 4 vCPUs (AMD EPYC).", "Together these used 13 vCPU-minutes."]}}